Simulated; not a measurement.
{"material": "ScSn₂ on β-Ga₂O₃(100)", "family": "contacts to zinc oxide and gallium oxide", "design": {"semiconductor": "beta-Ga2O3", "face": "(100)", "contact": "ScSn2"}, "name": "ScSn₂ on β-Ga₂O₃(100)", "semiconductor": "beta-Ga2O3", "semiconductor_face": "(100)", "contact": "ScSn2", "contact_structure": "relaxed from COD 2003934", "contact_space_group": "I4_1/amd", "spin": "none, so any magnetic order is left out", "terminating_element": null, "segregated_element": null, "method": "Periodic cells of alternating semiconductor and contact, each with two interfaces and its own orientation of the contact, which takes the strain. The learned potential PET-MAD chose each cell's endings and arrangement. The DFT code then relaxed all but the semiconductor's middle in r²SCAN (PAW, 480 eV). A barrier joins r²SCAN's Fermi level to the bulk's HSE06 band edges through the electrostatic potential in that middle. It and the interface energy are means of the cell's two interfaces. The interface energy is against the bulk semiconductor and the strained contact, whose strain energy is the learned potential's, at the chemical potentials given, which are in the middle of any range that is left free, and against the pure element for any added atoms. That with no reservoir has each cell at the potentials that favour it least, of those that the two crystals allow. A relaxation has settled once its forces are under 0.12 eV/Å and the next step promises under 0.03 eV, or once they are under 0.35 eV/Å and two steps have gained under 0.03 eV.", "check_against_measurements": {"summary": "This method failed its comparison with measurements on such contacts. Against published electron barriers of 28 contacts on ZnO and β-Ga₂O₃, it was 0.57 eV off (root mean square), and 0.28 eV too low on average. The difference between two contacts was 0.75 eV off, which is worse than the 0.25 eV of predicting none, as it makes barriers vary with the metal far more than measured ones do. Compounds and interface energies are unchecked. That comparison came before the search was made to favour stoichiometric faces, and a rerun of most of its cases was still worse than predicting none. The calculated gaps of ZnO and β-Ga₂O₃ are only 2.50 and 4.19 eV, against a measured 3.35 (as quoted in Allen's thesis, University of Canterbury, 2008) and 4.88 (as quoted by Mock et al., Physical Review B 96, 245205, 2017), so hole barriers are probably too low. So these values are this method's, and aren't known to be a real contact's.", "properties": {}}, "notes": ["every interface is clean and at 0 K; the search lets the outer 3 to 4 Å of each crystal mix, which for a reactive metal can take up most or all of the contact, as that may be only 11 Å thick", "the search is short and can miss the lowest arrangement, and the barriers have no image lowering or band bending", "the k-mesh is shifted to leave out the zone's centre, so states at a band's very edge aren't sampled; a negative barrier means that the Fermi level lies in the band, and its size is rough", "in choosing the cells, any more or less O than a stoichiometric face has was priced at whichever end of the semiconductor's range of chemical potentials favours it least"], "caution": "Some of these results are doubtful; see the notes after them.", "electron_barrier_eV": -0.01, "hole_barrier_eV": 4.19, "hse06_band_gap_eV": 4.19, "interface_energy_J_per_m2": -3.64, "interface_energy_with_no_reservoir_J_per_m2": -1.68, "values_are": "means over the cells", "cells_without_a_result": 0, "barrier_standard_error_eV": 0.27, "barrier_standard_error_is": "from the 0.27 eV by which such a contact's cells usually scatter", "chemical_potentials_against_the_elements_eV": {"Ga": -2.61, "O": -1.74, "Sc": -0.85, "Sn": -0.43}, "cells": [{"contact_face": "(001)", "contact_strains_percent": [1.4, -3.1], "area_angstrom2": 35.3, "formula": "Ga36O56Sc16Sn20", "electron_barrier_eV": -0.01, "hole_barrier_eV": 4.19, "interface_energy_J_per_m2": -3.64, "rough_electron_barriers_at_the_semiconductors_upper_and_lower_faces_from_the_field_in_its_middle_eV": [-0.12, 0.11], "k_mesh": [6, 4, 1], "largest_force_eV_per_angstrom": 0.101, "relaxation_settled": true, "thickest_mixed_layer_angstrom": 2.8, "contact_atoms": 36, "contact_atoms_over_3.6_angstrom_from_the_semiconductors": 20, "structure_from_the_learned_potential": {"lattice_angstrom": [[0.0, 5.808, 0.0], [-6.077, 0.0, 0.0], [-0.37, -1.233, 51.781]], "species": ["Sn", "Sn", "Sn", "Sn", "Ga", "Ga", "Sc", "O", "Sc", "Sc", "Sc", "O", "O", "O", "O", "O", "O", "O", "Ga", "Ga", "Ga", "Ga", "O", "O", "O", "O", "Ga", "Ga", "Ga", "Ga", "O", "O", "O", "O", "O", "O", "O", "O", "Ga", "Ga", "Ga", "Ga", "O", "O", "O", "O", "Ga", "Ga", "Ga", "Ga", "O", "O", "O", "O", "O", "O", "O", "O", "Ga", "Ga", "Ga", "Ga", "O", "O", "O", "O", "Ga", "Ga", "Ga", "Ga", "O", "O", "O", "O", "O", "O", "O", "O", "Ga", "Ga", "Ga", "Ga", "O", "O", "O", "O", "Ga", "Ga", "Ga", "Ga", "O", "O", "O", "O", "O", "O", "Sc", "Sc", "Sc", "Sc", "O", "O", "Ga", "Ga", "Sn", "Sn", "Sn", "Sn", "Sc", "Sc", "Sn", "Sn", "Sn", "Sn", "Sc", "Sc", "Sn", "Sn", "Sn", "Sn", "Sc", "Sc", "Sn", "Sn", "Sn", "Sn", "Sc", "Sc"], "cartesian_positions_angstrom": [[-4.163, 4.117, -18.157], [-1.172, 4.135, -18.109], [-4.178, 1.235, -18.085], [-1.245, 1.296, -17.946], [-2.75, 5.378, -15.935], [-5.415, 2.758, -15.93], [-5.832, 5.658, -15.883], [-5.928, 5.714, -13.767], [-4.475, 1.439, -13.209], [-4.536, 4.329, -13.197], [-1.547, 4.469, -13.161], [-3.143, 5.755, -13.034], [-3.066, 2.966, -13.004], [-6.022, 2.992, -12.833], [-4.564, 1.537, -11.071], [-1.516, 4.31, -11.058], [-4.541, 4.211, -11.006], [-1.53, 1.646, -10.931], [-3.009, 2.866, -10.843], [-0.03, 2.862, -10.86], [-4.544, -0.027, -9.996], [-1.524, 0.061, -9.998], [-6.068, 0.036, -9.013], [-3.04, 0.042, -8.996], [-3.05, 2.918, -8.941], [-6.068, 2.914, -8.949], [-1.518, 2.922, -7.878], [-4.562, 2.926, -7.857], [-0.001, 5.746, -7.034], [-3.037, 5.743, -7.027], [-1.517, 4.535, -7.029], [-4.559, 4.541, -7.015], [-1.518, 1.341, -6.918], [-4.558, 1.34, -6.908], [-3.036, 0.151, -5.072], [-0.001, 0.151, -5.073], [-3.038, 2.77, -4.931], [0.0, 2.77, -4.931], [-1.519, 1.561, -4.864], [-4.557, 1.561, -4.864], [-3.038, 4.38, -4.054], [0.0, 4.38, -4.054], [-1.519, 4.423, -3.02], [-4.557, 4.423, -3.02], [-1.519, 1.426, -2.931], [-4.557, 1.426, -2.931], [0.0, 1.469, -1.897], [-3.038, 1.469, -1.897], [-1.519, 4.288, -1.087], [-4.557, 4.288, -1.087], [0.0, 3.079, -1.02], [-3.038, 3.079, -1.02], [0.0, 5.69, -0.913], [-3.038, 5.69, -0.913], [-1.519, 4.504, 0.913], [-4.557, 4.504, 0.913], [-1.519, 1.308, 1.02], [-4.557, 1.308, 1.02], [0.0, 0.099, 1.087], [-3.038, 0.099, 1.087], [-1.519, 2.918, 1.897], [-4.557, 2.918, 1.897], [0.0, 2.961, 2.931], [-3.038, 2.961, 2.931], [0.0, 5.772, 3.02], [-3.038, 5.772, 3.02], [-4.557, 0.006, 4.054], [-1.519, 0.006, 4.054], [0.0, 2.826, 4.864], [-3.038, 2.826, 4.864], [-4.557, 1.616, 4.931], [-1.519, 1.616, 4.931], [-4.557, 4.238, 5.088], [-1.518, 4.238, 5.088], [-0.0, 3.048, 6.922], [-3.039, 3.048, 6.922], [-3.039, 5.651, 7.045], [-0.001, 5.651, 7.046], [-1.521, 4.445, 7.044], [-4.559, 4.445, 7.044], [-3.038, 1.464, 7.864], [0.0, 1.464, 7.865], [-4.557, 1.481, 8.948], [-1.52, 1.482, 8.948], [-1.52, 4.326, 9.025], [-4.557, 4.327, 9.025], [-6.076, 4.36, 10.029], [-3.038, 4.358, 10.032], [-4.558, 1.46, 10.829], [-1.521, 1.461, 10.83], [-0.001, 0.109, 11.069], [-3.038, 0.107, 11.071], [-6.076, 2.806, 11.08], [-3.039, 2.805, 11.083], [-4.557, 1.452, 12.8], [-1.52, 1.455, 12.802], [-6.073, 2.898, 13.325], [-3.033, 5.819, 13.335], [-3.037, 2.896, 13.338], [-6.074, 5.821, 13.334], [-4.554, 4.362, 13.385], [-1.517, 4.358, 13.386], [-4.533, 1.49, 15.591], [-1.406, 1.452, 15.602], [-4.534, 5.776, 17.852], [-1.552, 5.773, 17.897], [-1.519, 2.916, 17.891], [-4.494, 2.917, 17.927], [-6.055, 4.347, 20.209], [-3.018, 1.432, 20.291], [-6.06, 1.439, 20.804], [-3.021, 4.339, 20.862], [-4.547, 2.875, 22.891], [-1.493, 5.804, 22.893], [-1.5, 2.901, 23.418], [-4.54, 5.778, 23.42], [-6.05, 1.437, 25.805], [-3.018, 4.339, 25.806], [-6.056, 4.341, 25.811], [-3.012, 1.435, 25.793], [-4.53, 2.881, 28.196], [-1.503, 5.792, 28.188], [-1.494, 2.886, 28.696], [-4.539, 5.786, 28.702], [-6.042, 1.447, 30.749], [-3.025, 4.313, 30.748], [-6.09, 4.369, 31.392], [-2.982, 1.394, 31.411]]}, "structure_relaxed_in_r2scan": {"lattice_angstrom": [[0.0, 5.808, 0.0], [-6.077, 0.0, 0.0], [-0.399, -1.143, 51.664]], "species": ["Sn", "Sn", "Sn", "Sn", "Ga", "Ga", "Sc", "O", "Sc", "Sc", "Sc", "O", "O", "O", "O", "O", "O", "O", "Ga", "Ga", "Ga", "Ga", "O", "O", "O", "O", "Ga", "Ga", "Ga", "Ga", "O", "O", "O", "O", "O", "O", "O", "O", "Ga", "Ga", "Ga", "Ga", "O", "O", "O", "O", "Ga", "Ga", "Ga", "Ga", "O", "O", "O", "O", "O", "O", "O", "O", "Ga", "Ga", "Ga", "Ga", "O", "O", "O", "O", "Ga", "Ga", "Ga", "Ga", "O", "O", "O", "O", "O", "O", "O", "O", "Ga", "Ga", "Ga", "Ga", "O", "O", "O", "O", "Ga", "Ga", "Ga", "Ga", "O", "O", "O", "O", "O", "O", "Sc", "Sc", "Sc", "Sc", "O", "O", "Ga", "Ga", "Sn", "Sn", "Sn", "Sn", "Sc", "Sc", "Sn", "Sn", "Sn", "Sn", "Sc", "Sc", "Sn", "Sn", "Sn", "Sn", "Sc", "Sc", "Sn", "Sn", "Sn", "Sn", "Sc", "Sc"], "cartesian_positions_angstrom": [[-4.131, 4.062, -18.151], [-1.141, 4.031, -17.979], [-4.152, 1.169, -18.005], [-1.244, 1.209, -17.876], [-2.78, 5.212, -15.905], [-5.217, 2.746, -15.931], [-5.866, 5.641, -15.838], [-5.952, 5.72, -13.727], [-4.489, 1.41, -13.178], [-4.521, 4.299, -13.333], [-1.551, 4.497, -13.151], [-3.174, 5.74, -12.907], [-3.062, 2.957, -12.89], [-6.023, 3.021, -12.793], [-4.59, 1.549, -11.017], [-1.508, 4.333, -11.005], [-4.558, 4.211, -10.956], [-1.528, 1.684, -10.859], [-3.022, 2.898, -10.866], [-0.026, 2.903, -10.855], [-4.552, -0.02, -9.997], [-1.529, 0.085, -9.981], [-6.071, 0.044, -8.968], [-3.049, 0.05, -8.957], [-3.054, 2.93, -8.912], [-6.072, 2.927, -8.902], [-1.526, 2.93, -7.877], [-4.562, 2.935, -7.855], [-0.003, 5.742, -7.034], [-3.041, 5.742, -7.027], [-1.523, 4.531, -6.969], [-4.56, 4.536, -6.953], [-1.523, 1.345, -6.88], [-4.559, 1.346, -6.87], [-3.037, 0.162, -5.035], [-0.004, 0.161, -5.037], [-3.038, 2.77, -4.931], [0.0, 2.77, -4.931], [-1.519, 1.561, -4.864], [-4.557, 1.561, -4.864], [-3.038, 4.38, -4.054], [0.0, 4.38, -4.054], [-1.519, 4.423, -3.02], [-4.557, 4.423, -3.02], [-1.519, 1.426, -2.931], [-4.557, 1.426, -2.931], [0.0, 1.469, -1.897], [-3.038, 1.469, -1.897], [-1.519, 4.288, -1.087], [-4.557, 4.288, -1.087], [0.0, 3.079, -1.02], [-3.038, 3.079, -1.02], [0.0, 5.69, -0.913], [-3.038, 5.69, -0.913], [-1.519, 4.504, 0.913], [-4.557, 4.504, 0.913], [-1.519, 1.308, 1.02], [-4.557, 1.308, 1.02], [0.0, 0.099, 1.087], [-3.038, 0.099, 1.087], [-1.519, 2.918, 1.897], [-4.557, 2.918, 1.897], [0.0, 2.961, 2.931], [-3.038, 2.961, 2.931], [0.0, 5.772, 3.02], [-3.038, 5.772, 3.02], [-4.557, 0.006, 4.054], [-1.519, 0.006, 4.054], [0.0, 2.826, 4.864], [-3.038, 2.826, 4.864], [-4.557, 1.616, 4.931], [-1.519, 1.616, 4.931], [-4.557, 4.228, 5.048], [-1.519, 4.228, 5.048], [0.001, 3.04, 6.882], [-3.037, 3.04, 6.882], [-3.037, 5.659, 6.981], [0.002, 5.659, 6.981], [-1.518, 4.448, 7.047], [-4.556, 4.448, 7.048], [-3.036, 1.456, 7.865], [0.002, 1.456, 7.865], [-4.556, 1.477, 8.914], [-1.517, 1.476, 8.914], [-1.517, 4.331, 8.983], [-4.556, 4.331, 8.983], [-6.074, 4.352, 10.025], [-3.036, 4.352, 10.025], [-4.552, 1.456, 10.838], [-1.519, 1.456, 10.839], [0.003, 0.108, 11.012], [-3.035, 0.108, 11.01], [-6.074, 2.799, 11.031], [-3.035, 2.799, 11.029], [-4.55, 1.445, 12.748], [-1.52, 1.445, 12.75], [-6.072, 2.88, 13.4], [-3.032, 5.818, 13.408], [-3.033, 2.881, 13.417], [-6.069, 5.818, 13.387], [-4.548, 4.351, 13.388], [-1.516, 4.352, 13.393], [-4.582, 1.447, 15.578], [-1.413, 1.444, 15.586], [-4.537, 5.79, 17.83], [-1.602, 5.742, 17.806], [-1.505, 2.912, 17.834], [-4.439, 2.96, 17.8], [-6.05, 4.344, 20.066], [-3.017, 1.438, 20.16], [-6.055, 1.437, 20.665], [-3.011, 4.343, 20.83], [-4.559, 2.851, 22.747], [-1.472, 5.834, 22.76], [-1.498, 2.924, 23.426], [-4.538, 5.764, 23.422], [-6.066, 1.437, 25.741], [-3.016, 4.347, 25.737], [-6.053, 4.34, 25.742], [-3.028, 1.442, 25.729], [-4.525, 2.876, 28.072], [-1.518, 5.791, 28.048], [-1.498, 2.89, 28.626], [-4.551, 5.784, 28.639], [-6.042, 1.465, 30.648], [-3.053, 4.312, 30.66], [-6.16, 4.4, 31.439], [-2.924, 1.377, 31.367]]}}], "notes_on_the_results": {"notes": ["in cell 1 one or more of the contact's atoms have at least four O neighbours, as in their oxide, which the mixed layer's thickness can miss; the barrier is that of this reacted interface", "at electron barriers under 0.31 eV the Fermi level is inside r²SCAN's own conduction band, whose electrons may hold the barrier up", "in its cell the two crystals have mixed, so the interface isn't abrupt: the barrier there is that of the mixed layer found, and not of the contact's own crystal and face, and the interface energy includes the heat of that reaction, as far as this thin cell and short search let it go", "the search could add or remove atoms at the chemical potentials given, as if from a reservoir, and the interface energy includes what that gained; had the two crystals been their only source, with pure elements left over, the same cells would give −1.68 J/m², or less if those elements reacted in turn", "the valence edge is the highest level on the k-mesh, without spin–orbit coupling, so the gap and the hole barrier may be a little over this method's converged values"]}, "run_times": ["structure search with the learned potential PET-MAD (128 atoms): 627 s on 16 vCPUs (AMD EPYC).", "r²SCAN relaxation (128 atoms): 357 s on 16 vCPUs (Intel Xeon).", "r²SCAN single point (128 atoms): 870 s on 16 vCPUs (Intel Xeon)."]}